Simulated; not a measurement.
{"formula": "Li2Eu5O8", "space_group": "C2/m", "property": "plasma frequency and Fermi velocity", "method": {"name": "r²SCAN", "program": "The DFT code and BoltzTraP2 26.3.1", "known_error": "In our tests on 28 metals, its plasma frequencies missed the measured ones by 13% in the median and were mostly too high, most of all in the magnets Fe and FeSn, at 1.7 and 2.6 times the measured."}, "notes": ["BoltzTraP2 interpolated the bands from 770 irreducible k-points. The sums over the Fermi surface are at 300 K, without spin–orbit coupling. The plasma frequency is Drude's, unscreened. All electrons are taken to have one mean free path λ, which isn't calculated. Correlations that make electrons heavier are left out.", "r²SCAN puts europium's filled 4f states too high, so the real crystal may be a semiconductor, with no Fermi surface.", "These are the figures of the magnetic order that is given, and can change much with that order.", "The remaining notes are on the crystal's structure and ground state.", "r²SCAN can make the volume of a compound of divalent Eu 5% too small.", "r²SCAN can choose the wrong magnetic order in a metal."], "caution": "The crystal's structure or ground state is in some doubt; see the notes after the results.", "structure": {"cell": {"a": 13.471, "b": 3.493, "c": 9.635, "beta": 119.56}, "sites": [["Li", "4i", 0.3089, 0, 0.7369], ["Eu", "2a", 0, 0, 0], ["Eu", "4i", 0.1098, 0, 0.4351], ["Eu", "4i", 0.3332, 0, 0.1857], ["O", "4i", 0.0809, 0, 0.6573], ["O", "4i", 0.2657, 0, 0.3829], ["O", "4i", 0.319, 0, 0.9353], ["O", "4i", 0.4592, 0, 0.7745]], "relaxed_in": "r²SCAN", "starting_structure": "a calculated one from the Materials Project"}, "values": {"plasma_frequency_eV": 0.36, "rms_fermi_velocity_1e5_m_per_s": 0.23, "resistivity_times_mean_free_path_1e-16_ohm_m2": 96.5, "lowest_plasma_frequency_eV": 0.25, "highest_plasma_frequency_eV": 0.48, "resistivity_times_mean_free_path_along_best_axis_1e-16_ohm_m2": 57.0, "resistivity_times_mean_free_path_along_worst_axis_1e-16_ohm_m2": 175, "spin_polarisation_of_current_percent": 100}, "ground_state": {"method": "r²SCAN", "program": "dft", "energy_above_hull_meV_per_atom": 14, "magnetic_order": "ferromagnetic"}, "notes_on_the_results": {"notes": ["The plasma frequency is 0.48 eV along b, 0.30 at 11° from [101] and 0.25 at 10° from [10−1], with a root mean square of 0.36.", "The resistivity times λ is 57.0 × 10⁻¹⁶ Ω m² along b, 128 at 20° from the normal to the bc plane and 175 at 20° from c, with a harmonic mean of 96.5.", "The mean plasma frequency is 0.36 eV for the majority spin and 0.00 eV for the minority spin, which add in squares. In these sums the two spins have 1.25 and 0.00 states per eV and atom. With one relaxation time, the current's spin polarisation is 100%, in favour of the majority spin.", "The remaining notes are on the crystal's structure and ground state.", "Its Eu has a moment of about 6 μB, which marks it as trivalent, or nearly so. The real trivalent ion has no moment in its ground state, since its orbital moment, which is left out here, cancels its spin. r²SCAN also puts its one empty majority-spin 4f level at or just above the Fermi level, which closes any real gap or makes it far too narrow.", "r²SCAN puts europium's filled 4f states too high, which often closes a gap, and then makes its magnetic order unreliable. In that functional the crystal's electrons nearly fill whole bands, so the real one may well be a semiconductor."]}, "run_times": {"this_property": ["r²SCAN single point with band energies, 7 runs (15 atoms, 450 k-points, spin-polarised): from 45 s (bands at 256 k-points) to 82 s (bands at 320 k-points) on 16 vCPUs (AMD EPYC), summing to 7.5 min.", "BoltzTraP2, band interpolation and Boltzmann transport, 3 runs (15 atoms, 9 bands): from 3 s (111 irreducible k-points) to 4 s (770 irreducible k-points) on 4 vCPUs (AMD EPYC), summing to 11 s.", "Together these used 2.0 vCPU-hours."]}}